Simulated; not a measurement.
{"formula": "MgZnSe2", "space_group": "P3m1", "property": "point defect", "of": {"defect": "Nd on Zn's site"}, "method": {"name": "r²SCAN+rVV10 supercell at one k-point, searched from several starting structures in PBEsol, corrected for its size, and set against HSE06's band edges, with the 4f electrons of Nd held in the core, as many as Nd³⁺ has", "program": "VASP 6.6.1, with our DFT code for the band edges and the permittivity, and pydefect 0.10.1 for the correction", "known_error": "This sort of defect wasn't checked systematically, but donors' levels deeper than 0.1 eV were 0.4 eV from measured ones on average, and anion vacancies' 0.6 eV; any level at which the 4f shell of Nd gains or loses an electron is missing, and so is any charge that needs one; formation energies were 0.5 eV off for Schottky and Frenkel pairs, nearly all in halides, and a like calculation of neutral oxygen vacancies was 0.8 eV off."}, "notes": ["Charges from +1 to −1 were calculated, in a supercell of 48 atoms whose images lie 10.6 Å apart. There, at one mean-value k-point, away from Γ, VASP relaxed eleven defect structures with PBEsol, and then, with r²SCAN+rVV10, the best at each charge that the defect held. A relaxation stops, often at its first step in the second functional, once it is predicted to gain under 4 meV more in the first or 8 meV in the second, and that gain is counted. One that runs out of steps may have up to 50 meV left. The size correction (after Kumagai and Oba) uses a static permittivity of 8.0 to 8.1 by axis.", "The remaining notes are on the crystal's structure and ground state.", "The gap in r²SCAN+rVV10 is typically 20 to 30% too narrow, by our tests."], "caution": "Some of these results are doubtful; see the notes after them.", "structure": {"cell": {"a": 4.086, "c": 6.706}, "sites": [["Mg", "1a", 0, 0, 0], ["Zn", "1b", "1/3", "2/3", 0.4989], ["Se", "1a", 0, 0, 0.6157], ["Se", "1b", "1/3", "2/3", 0.1341]], "relaxed_in": "r²SCAN+rVV10", "starting_structure": "a calculated one from the Open Quantum Materials Database"}, "values": {"host_band_gap_eV": 2.77, "stable_charges": [1, 0], "transition_levels": [{"charges": "+1/0", "above_valence_band_eV": 2.74, "below_conduction_band_eV": 0.03, "kind": "shallow donor"}], "formation_energy_with_fermi_level_at_valence_band_top_eV": {"+1": -0.59, "0": 2.15, "-1": 5.36}, "formation_energy_with_fermi_level_in_mid_gap_eV": 0.8, "growth_for_these_energies": {"favours_the_defect": "most", "chemical_potentials_from_elements_at_0_K_eV": {"Nd": -3.1, "Zn": -0.01}, "in_equilibrium_with": ["the phases into which the crystal would decompose, in its place", "solid ZnSe from the Materials Project", "solid Nd₂Se₃ (structure by analogy)", "solid NdZn₁₃ (structure by analogy)"]}}, "ground_state": {"method": "r²SCAN+rVV10", "program": "our DFT code", "energy_above_hull_meV_per_atom": 33, "magnetic_order": "none"}, "notes_on_the_results": {"notes": ["Aligned by the mean electrostatic potential, HSE06's valence-band top lies 0.33 eV below r²SCAN+rVV10's, and its conduction-band bottom 0.21 eV above r²SCAN+rVV10's, whose gap is 2.23 eV with the supercell's settings. Unless it is said below, a deep level stays put while those edges move, so its depth changes by that edge's shift.", "The level (+1/0) is shallow: no deeper state of its electron was found by a search that began in PBEsol, and a hydrogen-like model with a calculated band mass of 0.17 free-electron masses binds it by roughly 0.035 eV. No negative state was found to be stable in the gap (though the crossing (+1/−1) lies only 0.20 eV inside the conduction band).", "At a charge of +1, it has 4 Se at 2.81 to 2.85 Å, where Zn had 4 Se at 2.45 to 2.49 Å, and lies 0.5 Å off the site.", "At a charge of −1 it or the atoms near it can rearrange, but the best such structure that was found misses being stable by 0.44 eV where it comes nearest: it has 4 Se at 2.83 to 2.91 Å and 2 Zn at 3.01 to 3.28 Å, where Zn had 4 Se at 2.45 to 2.49 Å, and lies 0.6 Å off the site, and one Zn atom has moved 1.3 Å towards the defect's site.", "These energies put the crystal 33 meV per atom above its competing phases of other formulas, so it is taken as level with them, which narrows the chemical potentials' range or fixes them.", "The 4f electrons of Nd are held in the core, so any band edge, level or trapping that they would bring is left out. At a charge of −1 the extra electrons spread widely from each of the search's usual starting structures that settled in PBEsol, whose conduction band lies too low. So four distorted starting structures were relaxed again at a k-point where that band lies 0.41 eV higher. The lowest structure that kept those electrons localised was relaxed in r²SCAN+rVV10 at the usual k-point, and kept them there too.", "With the Fermi level less than 0.59 eV above the valence-band top its energy is below zero, so it would form until it had pushed the Fermi level back. The supercell's shape and volume were held, and the strain around this Nd reaches its images, so the formation energies may be too high or too low.", "Only the nearest neighbours are listed, so longer bonds may be left out. HSE06 often makes so wide a gap too narrow, by a few tenths of an eV or, in the widest, by over 2 eV, so levels may lie further from one edge or both than is given, and one just inside the true gap may be missed. The edges' error also passes into the formation energies of charged states, and of those with a shallow or localised carrier.", "The remaining notes are on the crystal's structure and ground state.", "Another structure of this formula, one from Alexandria in space group Pna2_1, lies 9 meV per atom below the crystal."]}, "run_times": {"this_property": ["Our DFT code, r²SCAN single point, 2 runs (4 atoms): 5 s (450 k-points) and 6 s (144 k-points) on 4 vCPUs (AMD EPYC).", "Our DFT code, r²SCAN single point with band energies, 2 runs (4 atoms, 144 k-points): 4 s (bands at 4 k-points) and 6 s (bands at 82 k-points) on 4 vCPUs (AMD EPYC).", "Our DFT code, HSE06 single point (4 atoms, 144 k-points): 14 s on 16 vCPUs (AMD EPYC).", "Our DFT code, r²SCAN single point with band energies (4 atoms, 240 k-points, bands at 4 k-points): 7 s on 4 vCPUs (AMD EPYC).", "Our DFT code, r²SCAN DFPT Γ-point phonons, permittivity and Born charges with their ground state (4 atoms, 196 k-points, further k-points of its own for the field's response): 58 s on 4 vCPUs (AMD EPYC).", "pydefect, finite-size charge corrections, 18 runs: 2 to 3 s each on 4 vCPUs (AMD EPYC), summing to 45 s.", "Its runs, timed or not, include those on the perfect crystal, and any on an element, but not those behind its hull of competing phases."]}}